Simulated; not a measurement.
{"formula": "GeIrSe", "space_group": "P2_1", "property": "lattice thermal conductivity", "of": {"temperature_K": 300}, "method": {"name": "the phonons' Boltzmann equation with three-phonon, four-phonon and isotope scattering, and wave-like tunnelling between branches, on forces from r²SCAN", "program": "The DFT code, phono3py 4.13 and FourPhonon 1.3, with our own scripts for the force constants", "known_error": "In our test of r²SCAN near 300 K on 44 crystals that are bonded in three dimensions, it lay typically 13% above single crystals' measured values and 50% above polycrystals', and one in ten was off by a factor of 2."}, "notes": ["The conductivity is a mean over directions, for the perfect lattice as it is at 0 K, whether or not that survives to this temperature.", "The force constants were fitted to the forces in 142 randomly displaced supercells, with Born charges found by perturbation theory with r²SCAN.", "The strongest bonds set the cubic forces' share, which says little of a loosely held atom.", "The carriers' medians are weighted by the heat that each mode carries, and that of the free path needn't be the product of the other two. These medians follow whichever modes still carry the heat, so more scattering can raise them.", "Branches are counted from the lowest at each wavevector.", "The phonons' mesh has 729 wavevectors, and a listed mode's share of the heat is that of all its equivalent wavevectors together. The modes nearest Γ also stand for the longer waves that the mesh misses, so their shares, and those of the lowest frequencies, depend on the mesh.", "The grains' walls are taken to scatter every phonon. The values by axis within one grain include tunnelling.", "The crystal is taken as perfectly ordered, and any mixing of its elements on one kind of site, as in a solid solution, would usually lower the conductivity, and greatly if their masses differ widely.", "An element's sites are numbered in the order in which the structure lists them.", "Wavevectors q are in the reciprocal axes of the conventional cell.", "The values leave out spin–orbit coupling.", "The remaining notes are on the crystal's structure and ground state.", "With spin–orbit coupling a gap in r²SCAN is usually too narrow, so it needn't be nearer the real one than the gap without."], "structure": {"cell": {"a": 6.167, "b": 6.13, "c": 6.267, "beta": 113.92}, "sites": [["Ge", "2a", 0.1481, 0, 0.1285], ["Ge", "2a", 0.345, 0.494, 0.4279], ["Ir", "2a", 0.2708, 0.139, 0.5432], ["Ir", "2a", 0.2771, 0.64, 0.0442], ["Se", "2a", 0.1539, 0.7529, 0.6243], ["Se", "2a", 0.3368, 0.2591, 0.9382]], "relaxed_in": "r²SCAN", "starting_structure": "a calculated one from the Alexandria database"}, "values": {"conductivity_W_per_m_K": 18, "conductivity_by_axis_W_per_m_K": {"a": 17, "b": 18, "c": 18}, "isotopically_pure_conductivity_W_per_m_K": 18, "conductivity_in_100_nm_grains_W_per_m_K": 8.6, "conductivity_by_axis_within_one_100_nm_grain_W_per_m_K": {"a": 7.9, "b": 8.9, "c": 8.5}, "frequency_below_which_heat_is_carried_in_100_nm_grains_cm-1": {"50%": 83, "90%": 141}, "percent_of_heat_by_the_lowest_three_branches_in_100_nm_grains": 66, "lattice_thermal_diffusivity_mm2_per_s": 8.4, "isochoric_heat_capacity_MJ_per_m3_K": 2.14, "heat_carriers": {"median_free_path_nm": 100, "median_speed_km_per_s": 2.7, "median_lifetime_ps": 34, "percent_of_heat_capacity_that_carries_half_the_heat": 1.5}, "frequency_below_which_heat_is_carried_cm-1": {"50%": 64, "90%": 119}, "percent_of_heat_by_frequency_cm-1": {"0 to 20": 7, "20 to 40": 21, "40 to 60": 18, "60 to 80": 21, "80 to 100": 16, "100 to 120": 8, "120 to 140": 4, "140 to 160": 3, "over 160": 2}, "percent_of_heat_by_branch": {"1": 32, "2": 22, "3": 26, "4": 4, "5": 3, "6": 2, "7 to 36": 10}, "modes_that_carry_the_most_heat": [{"branch": 1, "at": "q = (0, 1/9, 0)", "equivalent_wavevectors": 2, "frequency_cm-1": 15, "speed_km_per_s": 2.6, "lifetime_ps": 620, "percent_of_heat": 2.2}, {"branch": 3, "at": "q = (1/9, 0, −1/9)", "equivalent_wavevectors": 2, "frequency_cm-1": 34, "speed_km_per_s": 4.7, "lifetime_ps": 170, "percent_of_heat": 2.1}, {"branch": 3, "at": "q = (0, 0, 1/9)", "equivalent_wavevectors": 2, "frequency_cm-1": 33, "speed_km_per_s": 5.1, "lifetime_ps": 130, "percent_of_heat": 1.8}, {"branch": 3, "at": "q = (0, 1/9, 0)", "equivalent_wavevectors": 2, "frequency_cm-1": 33, "speed_km_per_s": 5.3, "lifetime_ps": 100, "percent_of_heat": 1.5}, {"branch": 3, "at": "q = (0, 1/9, 1/9)", "equivalent_wavevectors": 4, "frequency_cm-1": 45, "speed_km_per_s": 5.0, "lifetime_ps": 63, "percent_of_heat": 1.4}, {"branch": 1, "at": "q = (1/9, 0, 0)", "equivalent_wavevectors": 2, "frequency_cm-1": 17, "speed_km_per_s": 2.7, "lifetime_ps": 320, "percent_of_heat": 1.3}, {"branch": 1, "at": "q = (1/9, 1/9, 0)", "equivalent_wavevectors": 4, "frequency_cm-1": 25, "speed_km_per_s": 3.0, "lifetime_ps": 150, "percent_of_heat": 1.2}, {"branch": 3, "at": "q = (1/9, 1/9, 0)", "equivalent_wavevectors": 4, "frequency_cm-1": 44, "speed_km_per_s": 4.8, "lifetime_ps": 58, "percent_of_heat": 1.2}], "heat_capacity_weighted_anharmonic_linewidth_percent_of_frequency": 0.3, "cubic_forces_at_classical_thermal_displacements_percent_of_harmonic": 13, "four_phonon_percent_of_heat_carrying_phonons_scattering": 2, "tunnelling_percent_of_conductivity": 0}, "ground_state": {"method": "r²SCAN", "program": "dft", "energy_above_hull_meV_per_atom": 43, "magnetic_order": "none"}, "notes_on_the_results": {"notes": ["The conductivity would be 2% higher without four-phonon scattering, and unchanged in the relaxation-time approximation.", "Our own correction for the longest sound waves, which phono3py's mesh samples poorly, gives 11% of the conductivity.", "By the fitted force constants, the lowest optical mode at Γ is 99 cm⁻¹, moving the atoms mostly along a, with 51% of its kinetic energy on Ir (26% on Ir1 and 25% on Ir2), 25% on Ge (15% on Ge2) and 24% on Se (14% on Se2 and 10% on Se1); and the lowest mode of the waves that double the cell, at q = (1/2, 0, 0), is 65 cm⁻¹, moving the atoms mostly along c, with 57% of its kinetic energy on Ir (29% on Ir1 and 27% on Ir2), 22% on Se (12% on Se2) and 21% on Ge (14% on Ge2). A mode can be low because its atoms are heavy, so these shares needn't show which atom is held most loosely.", "A separate calculation of its harmonic spectrum, by frozen waves, found no imaginary mode at its own wavevectors.", "The remaining notes are on the crystal's structure and ground state.", "The crystal lies 43 meV per atom above another structure of this formula, one built by analogy with a form of IrGeAs, in space group P2_1/c.", "At its size, the gap in r²SCAN is typically 20 to 40% too narrow, by our tests, and can be under half the real one."]}, "run_times": {"this_property": ["Drawing of randomly displaced supercells: 2 s on 4 vCPUs (AMD EPYC).", "r²SCAN single point, 116 runs: from 14 s (60 atoms, 6 k-points) to 70 s (60 atoms, 16 k-points) on 16 vCPUs (Intel Xeon), summing to 51 min.", "r²SCAN single point, 30 runs: from 29 s (36 atoms, 2×2×2 k-mesh) to 55 s (48 atoms, 6 k-points) on 4 vCPUs (Intel Xeon), summing to 21 min.", "r²SCAN DFPT permittivity and Born charges with their ground state (12 atoms, 5×5×5 k-mesh, further k-points of its own for the field's response): 2.0 min on 16 vCPUs (Intel Xeon).", "phono3py and FourPhonon, phonon Boltzmann transport with three-phonon scattering and randomly sampled four-phonon processes, after a fit of force constants to given forces (12 atoms, 729 three-phonon q-points): 9.2 min on 16 vCPUs (AMD EPYC).", "Together these used 18 vCPU-hours."]}}